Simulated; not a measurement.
{"material": "HfO2, as a (011) film at 0% biaxial strain", "series": ["HfO2, in a cell of 32 formula units, as a film at 0% strain: the film's plane changes", "Fluorite oxides, in a cell of 32 formula units, as a (011) film at 0% strain: the host changes", "HfO2, in a cell of 32 formula units, as a (011) film: the strain changes"], "method": "Plane-wave PAW DFT in our DFT code, with static nuclei, in a neutral periodic cell of 32 formula units, Hf32O64. Structures were searched with the learned potential PET-MAD, which also proposed the steps, and relaxed on r²SCAN+rVV10's forces at the k-point (¼, ¼, ¼). Values in r²SCAN, PBEsol and LDA are each relaxed again in that functional, on its own lattice, and HSE06's are single points on the r²SCAN+rVV10 structures. Energies, gaps and charges are taken on four k-points that include Γ, after a search for lower electronic states, which also tries spin in the main method, and in the others if the gap is narrow. A gap is between the last filled and the first empty level there, a defect's included. The smooth cutoff is centred at 570 eV, or 510 eV in HSE06. The film is a bulk cell with no surfaces, whose plane is held at this strain from the same composition's stress-free polar phase (positive is tensile). It can stretch and shear out of that plane. The polar phase's long axis is a, its polar and spacer layers alternate along b, and its polar axis is c. Space groups are those of the pure oxides. Each phase was tested for a plateau by relaxing its atoms further, towards 0.001 eV/Å, and then its cell if they moved, and any fall of over 0.5 meV per formula unit was kept. Coordinations are Hoppe's effective ones, with their weighted bond lengths. Each rival phase is clamped to the same plane, in the lowest of the orientations that fit it best. The polar phase has the film's named orientation, and is listed again in its own lowest one, which is the fair match for its rivals. Lattices are in the first one's axes. The other methods keep the main one's orientations, which needn't be their lowest, as the functionals differ in how far they favour a denser one. A phase that wasn't found may last in an orientation that fits less well. Two cells' levels are lined up by the mean electrostatic potential at their O atoms. There is no vibrational, surface or interface energy.", "known_errors": ["The checks against measurements give mean differences, for r²SCAN+rVV10 unless another method is named. Our marks were set beforehand. A value's is in brackets, and changes between compositions or stresses have to be within 50% of their size, with 80% going the right way.", "The polar phase's lattice constants, against measured ones of HfO2 with Ce, Y or Zr and of ZrO2: 0.6% off on 16 values (mark 1%). This met our marks.", "The HSE06 gap, against a film of Hf0.5Zr0.5O2: 6% too high on 1 value (mark 10%). This met our marks.", "The tetragonal phase's energy over the monoclinic's at 0 K, against the heats of that change in hot HfO2 and ZrO2: 28% too high on 2 values (mark 30%); the change is 98% off. This missed our marks.", "Whether the dopants with which one lab found a high remanent polarisation (Y, La, Sr, Ba, Nd, Sm and Er) favour polar over monoclinic HfO2, at 6.25%, more than those with a low one (Al, Ga, In, Mg, Co and Ni): 42 of 42 pairs go the right way. This met our marks. The order within either group wasn't tested.", "Which way HfO2's phases move with more Y, Sr, Ba, Mg or Ce, against experiment: 5 of 6 go the right way. This met our marks. The wrong one is Mg's.", "Other dopants weren't checked, nor the effects of vacancies or strain.", "VASP's r²SCAN+rVV10 differs by 6% on 23 energies (of 36 meV per formula unit on average).", "In undoped crystals, on 33 energies (of 47 meV per formula unit on average), the differences from the RPA are 6% for r²SCAN+rVV10, 33% for r²SCAN, 13% for PBEsol, 35% for LDA and 50% for HSE06.", "A doped cell's stress-free phases are searched twice, the second time harder. So a lower form may remain.", "Another quasi-random arrangement of the dopants changed 84 energies between phases by 24% on average, and 28 meV per formula unit at most."], "energy_over_the_polar_phase_meV_per_formula_unit": {"monoclinic (P2₁/c)": {"r²SCAN+rVV10": 65.1, "r²SCAN": 46.6, "PBEsol": 50.3, "LDA": 69.5, "HSE06": 22.1, "methods_agree_on_the_sign": "yes"}, "antipolar orthorhombic (Pbca)": {"r²SCAN+rVV10": -19.3, "r²SCAN": -15.3, "PBEsol": -16.3, "LDA": -18.3, "HSE06": -13.9, "methods_agree_on_the_sign": "yes"}, "tetragonal (P4₂/nmc)": {"r²SCAN+rVV10": 85.0, "r²SCAN": 85.0, "PBEsol": 79.6, "LDA": 76.4, "HSE06": 79.5, "methods_agree_on_the_sign": "yes"}, "best-oriented polar": {"r²SCAN+rVV10": 0.0, "r²SCAN": 0.0, "PBEsol": 0.0, "LDA": 0.0, "HSE06": 0.0, "methods_agree_on_the_sign": "too close to tell"}}, "lowest_of_these": {"r²SCAN+rVV10": "antipolar", "r²SCAN": "antipolar", "PBEsol": "antipolar", "LDA": "antipolar", "HSE06": "antipolar"}, "changes": {"from": "HfO2, stress-free", "the monoclinic (P2₁/c) phase's energy over that of the polar phase in the film's named orientation, in meV per formula unit": {"r²SCAN+rVV10": 109.3, "r²SCAN": 108.3, "PBEsol": 111.1, "LDA": 119.1, "HSE06": 91.4, "methods_agree_on_the_sign": "yes"}, "the antipolar orthorhombic (Pbca) phase's energy over that of the polar phase in the film's named orientation, in meV per formula unit": {"r²SCAN+rVV10": 0.5, "r²SCAN": 0.7, "PBEsol": 0.4, "LDA": 0.3, "HSE06": -0.5, "methods_agree_on_the_sign": "too close to tell"}, "the tetragonal (P4₂/nmc) phase's energy over that of the polar phase in the film's named orientation, in meV per formula unit": {"r²SCAN+rVV10": 3.7, "r²SCAN": 2.3, "PBEsol": 4.3, "LDA": 8.1, "HSE06": 2.3, "methods_agree_on_the_sign": "yes"}, "the polar phase's gap, in eV": {"r²SCAN+rVV10": 0.0, "r²SCAN": 0.0, "PBEsol": 0.0, "LDA": 0.0, "HSE06": 0.0, "methods_agree_on_the_sign": "too close to tell"}, "the polar phase's last filled and first empty levels, in eV": {"HSE06": [0.0, 0.0]}}, "phases": {"polar orthorhombic (Pca2₁)": {"search": "PET-MAD relaxed 1 start, of which 1 kept this phase, and r²SCAN+rVV10 refined 1.", "r²SCAN+rVV10": {"a_b_c_A": [5.231, 5.018, 5.044], "volume_per_cation_site_A3": 33.1, "by_element": {"Hf": {"coordination": 6.8, "bond_A": 2.132, "bader_charge_e": 2.73}, "O": {"coordination": 3.4, "bond_A": 2.131, "bader_charge_e": -1.37}}, "mean_anion_shifts_from_fluorite_A": {"tetragonal_along_a": 0.351, "polar_along_c": 0.286, "antipolar_along_c": 0.285}, "mean_stress_in_the_plane_GPa": 0.0}, "r²SCAN": {"a_b_c_A": [5.247, 5.03, 5.059]}, "PBEsol": {"a_b_c_A": [5.228, 5.018, 5.041]}, "LDA": {"a_b_c_A": [5.182, 4.977, 4.997]}, "gap_eV": {"r²SCAN+rVV10": 4.98, "r²SCAN": 4.98, "PBEsol": 4.38, "LDA": 4.37, "HSE06": 6.14}}, "monoclinic (P2₁/c)": {"search": "PET-MAD relaxed 2 starts, of which 2 kept this phase, and r²SCAN+rVV10 refined 2.", "r²SCAN+rVV10": {"a_b_c_A": [5.231, 5.08, 5.384], "angles_deg": [85.6, 90.0, 90.0], "volume_per_cation_site_A3": 35.67, "by_element": {"Hf": {"coordination": 6.3, "bond_A": 2.134, "bader_charge_e": 2.73}, "O": {"coordination": 3.2, "bond_A": 2.137, "bader_charge_e": -1.37}}, "mean_stress_in_the_plane_GPa": 11.2}, "r²SCAN": {"a_b_c_A": [5.247, 5.092, 5.402], "angles_deg": [85.6, 90.0, 90.0]}, "PBEsol": {"a_b_c_A": [5.228, 5.08, 5.383], "angles_deg": [85.6, 90.0, 90.0]}, "LDA": {"a_b_c_A": [5.182, 5.04, 5.33], "angles_deg": [85.7, 90.0, 90.0]}, "gap_eV": {"r²SCAN+rVV10": 4.87, "r²SCAN": 4.9, "PBEsol": 4.27, "LDA": 4.23, "HSE06": 6.01}, "last_filled_and_first_empty_levels'_shifts_from_the_polar_phase_eV": {"HSE06": [-0.08, -0.21]}}, "antipolar orthorhombic (Pbca)": {"search": "PET-MAD relaxed 2 starts, of which 2 kept this phase, and r²SCAN+rVV10 refined 2.", "r²SCAN+rVV10": {"a_b_c_A": [5.231, 4.991, 5.049], "angles_deg": [90.2, 90.0, 90.0], "volume_per_cation_site_A3": 32.96, "by_element": {"Hf": {"coordination": 6.9, "bond_A": 2.136, "bader_charge_e": 2.73}, "O": {"coordination": 3.5, "bond_A": 2.134, "bader_charge_e": -1.37}}, "mean_stress_in_the_plane_GPa": 1.0}, "r²SCAN": {"a_b_c_A": [5.247, 5.004, 5.063], "angles_deg": [90.2, 90.0, 90.0]}, "PBEsol": {"a_b_c_A": [5.228, 4.991, 5.047], "angles_deg": [90.2, 90.0, 90.0]}, "LDA": {"a_b_c_A": [5.182, 4.951, 5.004], "angles_deg": [90.2, 90.0, 90.0]}, "gap_eV": {"r²SCAN+rVV10": 4.89, "r²SCAN": 4.87, "PBEsol": 4.28, "LDA": 4.28, "HSE06": 6.06}, "last_filled_and_first_empty_levels'_shifts_from_the_polar_phase_eV": {"HSE06": [-0.12, -0.21]}}, "tetragonal (P4₂/nmc)": {"search": "PET-MAD relaxed 1 start, of which 1 kept this phase, and r²SCAN+rVV10 refined 1.", "r²SCAN+rVV10": {"a_b_c_A": [5.231, 5.039, 5.039], "angles_deg": [89.8, 90.0, 90.0], "volume_per_cation_site_A3": 33.2, "by_element": {"Hf": {"coordination": 6.4, "bond_A": 2.134, "bader_charge_e": 2.74}, "O": {"coordination": 3.2, "bond_A": 2.134, "bader_charge_e": -1.37}}, "mean_stress_in_the_plane_GPa": 1.4}, "r²SCAN": {"a_b_c_A": [5.247, 5.051, 5.051], "angles_deg": [89.8, 90.0, 90.0]}, "PBEsol": {"a_b_c_A": [5.228, 5.036, 5.036], "angles_deg": [89.9, 90.0, 90.0]}, "LDA": {"a_b_c_A": [5.182, 4.993, 4.992], "angles_deg": [89.9, 90.0, 90.0]}, "gap_eV": {"r²SCAN+rVV10": 5.22, "r²SCAN": 5.26, "PBEsol": 4.58, "LDA": 4.52, "HSE06": 6.36}, "last_filled_and_first_empty_levels'_shifts_from_the_polar_phase_eV": {"HSE06": [-0.14, 0.07]}}, "non-polar orthorhombic (Pbcn)": {"search": "PET-MAD relaxed 2 starts, of which 0 kept this phase, and r²SCAN+rVV10 refined 1.", "not_found": "In r²SCAN+rVV10 it relaxed to a structure nearer to the monoclinic phase. It ended 0.07 Å rms from the pure monoclinic phase, with 0 atoms over 0.7 Å from its sites, and 17% of the way to the Pbcn phase. That end lies at +65.0 meV per formula unit from the polar phase."}, "best-oriented polar": {"search": "PET-MAD relaxed 2 starts, of which 2 kept this phase, and r²SCAN+rVV10 refined 2.", "r²SCAN+rVV10": {"a_b_c_A": [5.231, 5.018, 5.044], "volume_per_cation_site_A3": 33.1, "by_element": {"Hf": {"coordination": 6.8, "bond_A": 2.132, "bader_charge_e": 2.73}, "O": {"coordination": 3.4, "bond_A": 2.131, "bader_charge_e": -1.37}}, "mean_stress_in_the_plane_GPa": 0.0}, "r²SCAN": {"a_b_c_A": [5.247, 5.03, 5.059]}, "PBEsol": {"a_b_c_A": [5.228, 5.017, 5.041]}, "LDA": {"a_b_c_A": [5.182, 4.977, 4.997]}, "gap_eV": {"r²SCAN+rVV10": 4.98, "r²SCAN": 4.98, "PBEsol": 4.38, "LDA": 4.37, "HSE06": 6.14}, "last_filled_and_first_empty_levels'_shifts_from_the_polar_phase_eV": {"HSE06": [0.0, 0.0]}}}, "r²SCAN+rVV10_structure_of_the_polar_phase": {"cell_A": [[10.462, 0.0, 0.0], [0.0, 10.037, 0.0], [0.0, 0.0, 10.087]], "fractional_positions": {"Hf": "0.0163 0.0088 0.0000; 0.0163 0.0088 0.5000; 0.9837 0.2412 0.2500; 0.9837 0.2412 0.7500; 0.0163 0.5088 0.0000; 0.0163 0.5088 0.5000; 0.9837 0.7412 0.2500; 0.9837 0.7412 0.7500; 0.2337 0.0088 0.2500; 0.2337 0.0088 0.7500; 0.2663 0.2412 0.0000; 0.2663 0.2412 0.5000; 0.2337 0.5088 0.2500; 0.2337 0.5088 0.7500; 0.2663 0.7412 0.0000; 0.2663 0.7412 0.5000; 0.5163 0.0088 0.0000; 0.5163 0.0088 0.5000; 0.4837 0.2412 0.2500; 0.4837 0.2412 0.7500; 0.5163 0.5088 0.0000; 0.5163 0.5088 0.5000; 0.4837 0.7412 0.2500; 0.4837 0.7412 0.7500; 0.7337 0.0088 0.2500; 0.7337 0.0088 0.7500; 0.7663 0.2412 0.0000; 0.7663 0.2412 0.5000; 0.7337 0.5088 0.2500; 0.7337 0.5088 0.7500; 0.7663 0.7412 0.0000; 0.7663 0.7412 0.5000", "O": "0.1328 0.1452 0.1251; 0.1172 0.1452 0.3751; 0.1328 0.1452 0.6251; 0.1172 0.1452 0.8751; 0.0657 0.4111 0.1817; 0.1842 0.4111 0.4317; 0.0657 0.4111 0.6817; 0.1842 0.4111 0.9318; 0.1328 0.6452 0.1251; 0.1172 0.6452 0.3751; 0.1328 0.6452 0.6251; 0.1172 0.6452 0.8751; 0.0657 0.9111 0.1817; 0.1842 0.9111 0.4317; 0.0657 0.9111 0.6817; 0.1842 0.9111 0.9317; 0.3828 0.1048 0.1251; 0.3672 0.1048 0.3751; 0.3828 0.1048 0.6251; 0.3672 0.1048 0.8751; 0.3158 0.3390 0.1817; 0.4343 0.3390 0.4316; 0.3157 0.3390 0.6817; 0.4343 0.3390 0.9316; 0.3828 0.6048 0.1251; 0.3672 0.6048 0.3751; 0.3828 0.6048 0.6251; 0.3672 0.6048 0.8751; 0.3157 0.8390 0.1817; 0.4343 0.8390 0.4316; 0.3158 0.8390 0.6817; 0.4343 0.8390 0.9316; 0.6328 0.1452 0.1251; 0.6172 0.1452 0.3751; 0.6328 0.1452 0.6251; 0.6172 0.1452 0.8751; 0.5657 0.4111 0.1817; 0.6842 0.4111 0.4317; 0.5657 0.4111 0.6817; 0.6842 0.4111 0.9317; 0.6328 0.6452 0.1251; 0.6172 0.6452 0.3751; 0.6328 0.6452 0.6251; 0.6172 0.6452 0.8751; 0.5657 0.9111 0.1817; 0.6842 0.9111 0.4317; 0.5657 0.9111 0.6817; 0.6842 0.9111 0.9317; 0.8828 0.1048 0.1251; 0.8672 0.1048 0.3751; 0.8828 0.1048 0.6251; 0.8672 0.1048 0.8751; 0.8158 0.3390 0.1817; 0.9343 0.3390 0.4316; 0.8157 0.3390 0.6817; 0.9343 0.3390 0.9316; 0.8828 0.6048 0.1251; 0.8672 0.6048 0.3751; 0.8828 0.6048 0.6251; 0.8672 0.6048 0.8751; 0.8157 0.8390 0.1817; 0.9343 0.8390 0.4316; 0.8158 0.8390 0.6817; 0.9343 0.8390 0.9316"}}, "run_times": ["one phase's search with PET-MAD, and its r²SCAN+rVV10 relaxations in our DFT code, 5 runs (96 atoms): 79 to 106 s each on 4 vCPUs (AMD EPYC).", "tighter r²SCAN+rVV10 relaxations of the phases in our DFT code, 6 runs (96 atoms): 50 to 67 s each on 8 vCPUs (AMD EPYC, Intel Xeon).", "one phase's r²SCAN+rVV10 relaxations in our DFT code as a clamped film, with starts and steps from PET-MAD, 6 runs (96 atoms): 129 to 563 s each on 8 vCPUs (AMD EPYC, Intel Xeon).", "r²SCAN+rVV10 single points in our DFT code, with a search for lower electronic states and Bader charges (96 atoms): 1,471 s on 8 vCPUs (AMD EPYC).", "the phases, bands and saddle relaxed again in r²SCAN, in our DFT code, with steps from PET-MAD (96 atoms): 5,240 s on 8 vCPUs (Intel Xeon).", "tighter r²SCAN relaxations of the phases in our DFT code (96 atoms): 389 s on 8 vCPUs (AMD EPYC).", "r²SCAN single points in our DFT code, with a search for lower electronic states (96 atoms): 2,583 s on 8 vCPUs (Intel Xeon).", "the phases, bands and saddle relaxed again in PBEsol, in our DFT code, with steps from PET-MAD (96 atoms): 4,537 s on 8 vCPUs (Intel Xeon).", "tighter PBEsol relaxations of the phases in our DFT code (96 atoms): 587 s on 8 vCPUs (Intel Xeon).", "PBEsol single points in our DFT code, with a search for lower electronic states (96 atoms): 591 s on 8 vCPUs (Intel Xeon).", "the phases, bands and saddle relaxed again in LDA, in our DFT code, with steps from PET-MAD (96 atoms): 1,417 s on 8 vCPUs (AMD EPYC).", "tighter LDA relaxations of the phases in our DFT code (96 atoms): 778 s on 8 vCPUs (Intel Xeon).", "LDA single points in our DFT code, with a search for lower electronic states (96 atoms): 327 s on 8 vCPUs (Intel Xeon).", "HSE06 single points in our DFT code, with a search for lower electronic states (96 atoms): 5,065 s on 16 vCPUs (Intel Xeon)."]}